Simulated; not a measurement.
{"formula": "NbC", "space_group": "Fm-3m", "property": "the elastic constants, and the bulk, shear and Young's moduli, in HSE06", "method": {"name": "small strains in HSE06, starting from the crystal as relaxed in HSE06", "program": "dft", "run_in": "HSE06", "as_run": ["The DFT code strained the relaxed crystal in HSE06. Its stresses are corrected for a coarse k-mesh by runs of r²SCAN. r²SCAN has next to no gap there, so that correction is rough."], "in_general": "The crystal is relaxed in HSE06, with D3 dispersion if its ground state is in HSE06+D3 or has layers, chains or molecules, and strained slightly along each independent direction, in its magnetic order. Each cell's atoms are relaxed on a coarse k-mesh, and r²SCAN's change of stress on a fine one corrects for that, except in magnetic, correlated or nearly gapless insulators. The moduli are Hill's means at 0 K. The DFT code relaxes the crystal and each strained cell's atoms, and gives the stresses. Our own scripts combine them and fit the constants."}, "caution": "Some of these results are doubtful; see the notes after them.", "values": {"bulk_modulus_in_HSE06_in_GPa": 332, "shear_modulus_in_HSE06_in_GPa": 234, "Young's_modulus_in_HSE06_in_GPa": 568}, "structure": {"cell": {"a": 4.453}, "sites": [["Nb", "4a", 0, 0, 0], ["C", "4b", 0.5, 0.5, 0.5]], "relaxed_in": "HSE06", "starting_structure": "a measured one from the Crystallography Open Database"}, "notes_on_the_results": {"notes": ["The DFT code strained the relaxed crystal in HSE06. Its stresses are corrected for a coarse k-mesh by runs of r²SCAN. r²SCAN has next to no gap there, so that correction is rough.", "Elastic constants in GPa (atoms relaxed under strains of about 2%): C₁₁ = 740, C₁₂ = 128, C₄₄ = 195.", "A polycrystal, by Hill's mean: bulk modulus 332 GPa, shear modulus 234 GPa, Young's modulus 568 GPa, Poisson's ratio 0.21.", "With 2,744 k-points on the coarse mesh in place of 2,000, the bulk and shear moduli are 332 and 232 GPa, and single strains' stiffnesses move by up to 2%.", "Held at the hybrid's lattice and not its own, and with its atoms relaxed, r²SCAN gives a bulk modulus of 339 GPa and a shear modulus of 226 GPa."], "on_the_method": {"caveats": ["With 2,744 k-points on the coarse mesh in place of 2,000, the bulk and shear moduli are 332 and 232 GPa, and single strains' stiffnesses move by up to 2%."]}}, "run_times": {"this_calculation": ["r²SCAN relaxation in a fixed cell for the elastic constants (2 atoms, 26×26×26 k-mesh, 1 step): 11 s on 4 vCPUs (Intel Xeon).", "r²SCAN relaxation in a fixed cell for the elastic constants, 2 runs (2 atoms, 26×26×26 k-mesh, 1 step): 17 to 20 s each on 16 vCPUs (Intel Xeon).", "HSE06 relaxation in a fixed cell for the elastic constants, 2 runs (2 atoms, 2,000 k-points, 1 step): 91 s to 4.1 min each on 16 vCPUs (Intel Xeon).", "r²SCAN single point for the elastic constants, 6 runs (2 atoms): from 4 s (14×14×14 k-mesh) to 34 s (26×26×26 k-mesh) on 4 vCPUs, summing to 88 s.", "HSE06 single point for the elastic constants, 2 runs (2 atoms, 14×14×14 k-mesh): 55 to 60 s each on 16 vCPUs (AMD EPYC).", "Together these used 2.3 vCPU-hours."]}}